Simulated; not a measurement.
{"formula": "Te2Se", "space_group": "P6_3mc", "property": "dielectric response", "method": {"name": "r²SCAN perturbation theory for the field, and r²SCAN+rVV10 finite displacements for the vibrations, at 0 K", "program": "dft", "known_error": "In our tests against measurements, in r²SCAN, electronic permittivities of main-group and closed-shell compounds were typically 4% too high (65 crystals), and static ones over 40 were from 6 to 130% too high, the largest worst (8, mostly measured at room temperature)."}, "notes": ["In our tests on crystals that have gaps under 1.5 eV and no Pb or Bi, the electronic permittivity was up to 40% off.", "The indices and the reflectance, at normal incidence, hold well below the gap and above the vibrations, and the polarisability is by Clausius and Mossotti's relation. A single permittivity is a mean over directions, and the single index and the reflectance follow from the mean electronic permittivity. The principal indices are listed lowest first, and the birefringence is their spread.", "Tensors have x along a and y in the plane of a and b, and a Born tensor is that of the atom at its site's listed position, with a row for each direction of the field. An element's sites are numbered in the structure's order.", "The listed frequencies are harmonic, at Γ and transverse, with each degenerate set given once. Stability away from Γ wasn't calculated.", "The static permittivity is for a cell that keeps its shape, so it leaves out any part from a piezoelectric strain.", "The values leave out spin–orbit coupling.", "The remaining notes are on the crystal's structure and ground state.", "Without spin–orbit coupling, a narrow gap in r²SCAN+rVV10 of a compound of Sb, Te, Hg or Tl can be too wide as well as too narrow.", "With spin–orbit coupling a gap in r²SCAN+rVV10 is usually too narrow, so it needn't be nearer the real one than the gap without."], "caution": "Some of these results are doubtful; see the notes after them.", "values": {"static_permittivity": 131, "electronic_permittivity": 26.9, "ionic_permittivity": 104, "refractive_index": 5.19, "principal_refractive_indices": [4.134, 5.639, 5.639], "birefringence": 1.505, "reflectance_below_the_gap": 0.458, "electronic_polarisability_Å3_per_formula_unit": 19.6, "static_permittivity_tensor": [[188, 0, 0], [0, 188, 0], [0, 0, 17.8]], "electronic_permittivity_tensor": [[31.8, 0, 0], [0, 31.8, 0], [0, 0, 17.1]], "born_charges_e": [{"site": "Te1", "mean": -2.16, "tensor": [[-3.1, 0, 0], [0, -3.1, 0], [0, 0, -0.27]]}, {"site": "Te2", "mean": 6.86, "tensor": [[9.49, 0, 0], [0, 9.49, 0], [0, 0, 1.58]]}, {"site": "Se", "mean": -4.7, "tensor": [[-6.4, 0, 0], [0, -6.4, 0], [0, 0, -1.31]]}], "infrared_active_frequencies_cm-1": [67, 113, 130, 201], "permittivity_that_each_adds": [104, 0.28, 0.07, 0.16], "other_optical_frequencies_cm-1": [20, 40, 85, 112, 136, 203], "highest_polar_longitudinal_frequency_cm-1": 204}, "structure": {"cell": {"a": 4.07, "c": 12.738}, "sites": [["Te", "2a", 0, 0, 0], ["Te", "2b", "1/3", "2/3", 0.1472], ["Se", "2b", "1/3", "2/3", 0.7738]], "relaxed_in": "r²SCAN+rVV10", "starting_structure": "a calculated one from the Open Quantum Materials Database"}, "ground_state": {"method": "r²SCAN+rVV10", "program": "dft", "energy_above_hull_meV_per_atom": 56, "magnetic_order": "none"}, "notes_on_the_results": {"notes": ["The least direct gap is only 0.65 eV in r²SCAN, whose gaps are usually too narrow, so the electronic permittivity and the figures that follow from it may be too large. In our tests r²SCAN's ε∞ was 7% above measurement in GaAs, but 29% in Cu₂O, whose band edge has d states.", "Of the 104 that the ions add to the mean permittivity, 104 comes from the vibration at 67 cm⁻¹ (kinetic energy 67% Te and 33% Se). The polar vibrations' mean frequency, weighted by what each adds and taken over inverse squares, is 67 cm⁻¹.", "The lowest optical vibration's kinetic energy is 83% Te and 17% Se, and the highest one's 75% Te and 25% Se.", "The lowest vibration at Γ, at 20 cm⁻¹, is too near zero to tell whether the crystal would distort.", "The remaining notes are on the crystal's structure and ground state.", "The crystal's relaxation began in space group Cmc2_1 with 6 atoms in the primitive cell, and ended within 0.03 Å of the higher symmetry of space group P6_3mc.", "The crystal lies 56 meV per atom above another structure of this formula, one from our own calculations in space group C2, whose strongest bonds, judged by their lengths, form chains."]}, "run_times": {"this_property": ["r²SCAN+rVV10 finite-difference Γ-point phonons with their ground state (6 atoms, 243 k-points): 77 s on 16 vCPUs (AMD EPYC).", "r²SCAN DFPT permittivity and Born charges with their ground state (6 atoms, 243 k-points, 784-point k-mesh for the density and further k-points of its own for the field's response): 88 s on 16 vCPUs (AMD EPYC).", "Together these used 44 vCPU-minutes."]}}